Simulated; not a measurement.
{"formula": "MgIn6Sn", "space_group": "P4/mmm", "property": "plasma frequency and Fermi velocity", "method": {"name": "r²SCAN", "program": "The DFT code and BoltzTraP2 26.3.1", "known_error": "In our tests on 28 metals, its plasma frequencies missed the measured ones by 13% in the median and were mostly too high, most of all in the magnets Fe and FeSn, at 1.7 and 2.6 times the measured."}, "notes": ["BoltzTraP2 interpolated the bands from 1617 irreducible k-points. The sums over the Fermi surface are at 300 K, without spin–orbit coupling. The plasma frequency is Drude's, unscreened. All electrons are taken to have one mean free path λ, which isn't calculated. Correlations that make electrons heavier are left out.", "The remaining notes are on the crystal's structure and ground state.", "r²SCAN puts grey tin, the reference for Sn, about 0.1 eV per atom too far below white tin, the metal (against the real difference in Mehl et al., arXiv:2010.07168). So a metal's formation energy can be about 0.1 eV too high for each Sn atom, as our fit to measured intermetallics also finds, with a wide scatter. That changes its energy above the hull only where elemental Sn is a competing phase."], "structure": {"cell": {"a": 4.608, "c": 9.59}, "sites": [["Mg", "1a", 0, 0, 0], ["In", "1c", 0.5, 0.5, 0], ["In", "1d", 0.5, 0.5, 0.5], ["In", "4i", 0, 0.5, 0.2418], ["Sn", "1b", 0, 0, 0.5]], "relaxed_in": "r²SCAN", "starting_structure": "a calculated one from the Alexandria database"}, "values": {"plasma_frequency_eV": 8.42, "rms_fermi_velocity_1e5_m_per_s": 12.4, "resistivity_times_mean_free_path_1e-16_ohm_m2": 9.06, "lowest_plasma_frequency_eV": 8.38, "highest_plasma_frequency_eV": 8.44, "resistivity_times_mean_free_path_along_best_axis_1e-16_ohm_m2": 8.97, "resistivity_times_mean_free_path_along_worst_axis_1e-16_ohm_m2": 9.24}, "ground_state": {"method": "r²SCAN", "program": "dft", "energy_above_hull_meV_per_atom": 63, "magnetic_order": "none"}, "notes_on_the_results": {"notes": ["The plasma frequency is 8.44 eV in the ab plane and 8.38 along c, with a root mean square of 8.42. On their own k-mesh, these sums have 0.45 states per eV and atom at the Fermi level.", "The resistivity times λ is 8.97 × 10⁻¹⁶ Ω m² in the ab plane and 9.24 along c, with a harmonic mean of 9.06."]}, "run_times": {"this_property": ["r²SCAN single point with band energies, 2 runs (8 atoms, 216 k-points): 15 s (bands at 50 k-points) and 18 s (bands at 108 k-points) on 4 vCPUs (AMD EPYC).", "r²SCAN single point with band energies, 7 runs (8 atoms, 216 k-points): from 11 s (bands at 256 k-points) to 29 s (bands at 1,617 k-points) on 16 vCPUs (AMD EPYC), summing to 1.8 min.", "BoltzTraP2, band interpolation and Boltzmann transport, 5 runs (8 atoms, 8 bands): from 15 s (50 irreducible k-points) to 29 s (1,617 irreducible k-points) on 4 vCPUs (Intel Xeon), summing to 96 s.", "Together these used 37 vCPU-minutes."]}}